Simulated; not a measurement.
{"formula": "Cu2NpI6", "space_group": "C2/m", "property": "electric field gradients and quadrupole couplings", "method": {"name": "r²SCAN+U+rVV10 (U = 3 eV on Cu)", "program": "dft", "known_error": "In our tests on 74 crystals, none a known magnet or with a U, 83 quadrupole couplings lay typically 10% from the measured ones, but small ones can be far off, and in four salts with nearly degenerate d orbitals Fe's Mössbauer splittings were mostly 1.6 to 3 times too large."}, "notes": ["The gradients are for atoms at rest. Vzz is the tensor's principal value of largest size. A coupling is the size of eQVzz/h, for the isotope's tabulated quadrupole moment Q (Stone, IAEA, INDC(NDS)-0833, 2021). A site's number counts its element's sites in the structure's order.", "Spin–orbit coupling is left out, which can move the gradients at and beside Np and I. In our tests it moved some heavy elements' by next to nothing, and Bi's in Bi₂Se₃ by over half.", "The gradients are those of the magnetic state, whose order, uneven filling of the orbitals or slight distortion can give a site a gradient or an asymmetry that the structure's symmetry forbids. Where it makes a site's atoms differ, the largest is given. An NQR line leaves out the hyperfine field of that order, which would split it.", "The remaining notes are on the crystal's structure and ground state.", "A partly filled 5f shell has several states in r²SCAN, and a calculation can end in one that is up to 0.1 eV per atom above the lowest, with another gap and another ranking of the magnetic orders.", "The ground state's moments on neptunium are the spins alone, without the orbital moments that spin–orbit coupling brings. The real moments on neptunium, and their order, may be quite different, or they may vanish.", "r²SCAN puts the filled 5f levels of neptunium too high and the empty ones too low, which can close a gap, and then makes its magnetic order unreliable.", "r²SCAN+U+rVV10 can choose the wrong magnetic order, or give one to a crystal that really has none."], "caution": "Some of these results are doubtful; see the notes after them.", "structure": {"cell": {"a": 16.005, "b": 4.246, "c": 10.115, "beta": 101.42}, "sites": [["Cu", "4i", 0.2192, 0, 0.4114], ["Np", "2a", 0, 0, 0], ["I", "4i", 0.0543, 0, 0.3], ["I", "4i", 0.2075, 0, 0.6644], ["I", "4i", 0.3655, 0, 0.0249]], "relaxed_in": "r²SCAN+U+rVV10 (U = 3 eV on Cu)", "starting_structure": "a calculated one from the Alexandria database"}, "values": {"sites": {"Cu": {"Vzz_1e21_V_per_m2": 0.99, "asymmetry": 0.22, "Vzz_axis": "at 30° to its shortest bond (to I)", "isotope": "63Cu", "quadrupole_coupling_size_MHz": 5.26, "highest_NQR_line_MHz": 2.65}, "Np": {"Vzz_1e21_V_per_m2": null}, "I1": {"Vzz_1e21_V_per_m2": 24.7, "asymmetry": 0.37, "isotope": "127I", "quadrupole_coupling_size_MHz": 411, "highest_NQR_line_MHz": 120}, "I2": {"Vzz_1e21_V_per_m2": -32.4, "asymmetry": 0.26, "isotope": "127I", "quadrupole_coupling_size_MHz": 539, "highest_NQR_line_MHz": 160}, "I3": {"Vzz_1e21_V_per_m2": -15.7, "asymmetry": 0.35, "isotope": "127I", "quadrupole_coupling_size_MHz": 262, "highest_NQR_line_MHz": 76.8}}}, "ground_state": {"method": "r²SCAN+U+rVV10", "program": "dft", "energy_above_hull_meV_per_atom": 65, "magnetic_order": "ferromagnetic", "kind_of_order_is_decided_in_this_method": false}, "notes_on_the_results": {"notes": ["In 10²¹ V/m², Vzz comes out as −9.15 (asymmetry 0.87) at Np. That isn't given as a value, since the f shell may be partly filled, and this calculation can't be relied on for which of its orbitals are filled.", "By Löwdin's projections, Cu's d orbitals hold 9.87 electrons, and dxy + dx²−y² − (dxz + dyz)/2 − dz² is +0.04, with z along the axis of Vzz. These counts move charge from anions to cations, so they compare only between sites with like neighbours, and to about 0.03 electron. A positive imbalance makes Vzz more positive, but uneven p orbitals, which aren't counted, often outweigh it.", "At I1, I2 and I3, a coarser mesh of k-points may change the gradient by up to a quarter, or by 0.04 × 10²¹ V/m² where it is small.", "Where the asymmetry is near 1, Vzz's sign and axis say little.", "The remaining notes are on the crystal's structure and ground state.", "The magnetic order is undecided, since the lowest states are too close to rank with confidence.", "The crystal comes out as a metal with its U, which suits insulators: a U favours moments, and an order of charges or orbitals that would open a gap can be missed."]}, "run_times": {"this_property": ["r²SCAN+U+rVV10 single point with electric field gradients, 2 runs (9 atoms, spin-polarised): 7.1 min (576 k-points) and 13 min (1,280 k-points) on 16 vCPUs (Intel Xeon).", "r²SCAN+U+rVV10 single point (9 atoms, 288 k-points, spin-polarised): 3.2 min on 16 vCPUs (Intel Xeon).", "Together these used 6.1 vCPU-hours."]}}